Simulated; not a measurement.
{"formula": "CaAu2Sn2", "space_group": "P4/nmm", "property": "electric field gradients and quadrupole couplings", "method": {"name": "r²SCAN", "program": "dft", "known_error": "These runs use's own PAW data, which differ from the ground state's."}, "notes": ["The gradients are for atoms at rest. Vzz is the tensor's principal value of largest size. A coupling is the size of eQVzz/h, for the isotope's tabulated quadrupole moment Q (Stone, IAEA, INDC(NDS)-0833, 2021). A site's number counts its element's sites in the structure's order.", "Spin–orbit coupling is left out, which can move the gradients at and beside Au and Sn. In our tests it moved some heavy elements' by next to nothing, and Bi's in Bi₂Se₃ by over half."], "caution": "Some of these results are doubtful; see the notes after them.", "structure": {"origin_choice": 2, "cell": {"a": 4.587, "c": 11.525}, "sites": [["Ca", "2c", 0.25, 0.25, 0.2322], ["Au", "2a", 0.75, 0.25, 0], ["Au", "2c", 0.25, 0.25, 0.6404], ["Sn", "2b", 0.75, 0.25, 0.5], ["Sn", "2c", 0.25, 0.25, 0.8687]], "relaxed_in": "r²SCAN", "starting_structure": "a calculated one from the Open Quantum Materials Database"}, "values": {"sites": {"Ca": {"Vzz_1e21_V_per_m2": 0.78, "asymmetry": 0.0, "isotope": "43Ca", "quadrupole_coupling_size_MHz": 0.773, "highest_NQR_line_MHz": 0.166}, "Au1": {"Vzz_1e21_V_per_m2": -7.49, "asymmetry": 0.0, "Vzz_axis": "along c", "isotope": "197Au", "quadrupole_coupling_size_MHz": 99.1, "highest_NQR_line_MHz": 49.6}, "Au2": {"Vzz_1e21_V_per_m2": -8.54, "asymmetry": 0.0, "Vzz_axis": "along c (towards a neighbouring Sn)", "isotope": "197Au", "quadrupole_coupling_size_MHz": 113, "highest_NQR_line_MHz": 56.5}, "Sn1": {"Vzz_1e21_V_per_m2": -8.75, "asymmetry": 0.0}, "Sn2": {"Vzz_1e21_V_per_m2": null}}}, "ground_state": {"method": "r²SCAN", "program": "dft", "energy_above_hull_meV_per_atom": 38, "magnetic_order": "none"}, "notes_on_the_results": {"notes": ["In 10²¹ V/m², Vzz comes out as −1.16 (asymmetry 0.00) at Sn2. That isn't given as a value, since it changes much with the k-points.", "At Au1, a coarser mesh of k-points changes the gradient by 9%.", "At Au2, a coarser mesh of k-points changes the gradient by 8%.", "By Löwdin's projections in the DFT code, Au1's d orbitals hold 9.67 electrons, and dxy + dx²−y² − (dxz + dyz)/2 − dz² is +0.02, with z along the axis of Vzz; Au2's d orbitals hold 9.63 electrons, and dxy + dx²−y² − (dxz + dyz)/2 − dz² is +0.01, with z along the axis of Vzz. These counts move charge from anions to cations, so they compare only between sites with like neighbours, and to about 0.03 electron. A positive imbalance makes Vzz more positive, but uneven p orbitals, which aren't counted, often outweigh it.", "The gradient at Au1 and Au2 is less sure than the known error says. Those of linear gold(I) were 11 to 38% too small, and those of square-planar gold(III) up to 1.9 mm/s off, most of all where the measured one is near zero.", "At Ca and Sn1, a coarser mesh of k-points may change the gradient by up to a quarter, or by 0.04 × 10²¹ V/m² where it is small."]}, "run_times": {"this_property": ["r²SCAN single point with electric field gradients (10 atoms, 1,620 k-points): 2.8 min on 4 vCPUs (Intel Xeon).", "r²SCAN single point with electric field gradients on a coarser k-mesh as a check (10 atoms, 768 k-points): 84 s on 4 vCPUs (Intel Xeon).", "r²SCAN single point (10 atoms, 384 k-points): 59 s on 4 vCPUs (Intel Xeon).", "Together these used 21 vCPU-minutes."]}}